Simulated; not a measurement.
{"formula": "EuHCl", "space_group": "P4/nmm", "property": "magnetic ground state among collinear orders", "method": {"name": "r²SCAN", "program": "dft", "known_error": "On compounds whose moments are Eu's in our tests, it told rightly whether a magnet has a net moment or is an antiferromagnet in 40 of 65, gave a net moment to 25 of the 51 antiferromagnets, and gave moments to all 6 that have no magnetic order. Its competing phases and elements may have used one too. Put on one zero, their energies agreed within 0.13 meV per atom in nine of ten, but about one magnetic run in fifty ended in another state."}, "notes": ["The moments are spins alone, and a site's is that within a sphere whose radius is about 0.4 of its atom's shortest bond.", "r²SCAN can make the volume of a compound of divalent Eu 5% too small.", "r²SCAN puts europium's filled 4f states too high, so the real gap may be much wider than r²SCAN's."], "caution": "Some of these results are doubtful; see the notes after them.", "values": {"magnetic_order": "ferromagnetic", "kind_of_order_is_decided_in_this_method": true, "net_moment_μB_per_formula_unit": 7.0, "magnetisation_T": 1.46, "site_moments_μB": {"Eu": 6.71}, "list_of_orders": [{"order": "parallel spins", "energy_meV_per_magnetic_atom": 0}, {"order": "spins opposed in none of the Eu–Eu pairs at 3.98 Å, all at 5.02 Å, none at 5.68 Å and all of the bridged Eu–Eu pairs at 6.93 Å", "energy_meV_per_magnetic_atom": 1.7}, {"order": "spins opposed in 1/4 of the Eu–Eu pairs at 3.98 Å, 1/4 at 5.02 Å, half at 5.68 Å and half of the bridged Eu–Eu pairs at 6.93 Å", "energy_meV_per_magnetic_atom": 3.1}]}, "structure": {"origin_choice": 2, "cell": {"a": 4.013, "c": 6.926}, "sites": [["Eu", "2c", 0.25, 0.25, 0.201], ["H", "2a", 0.75, 0.25, 0], ["Cl", "2c", 0.25, 0.25, 0.6491]], "relaxed_in": "r²SCAN", "starting_structure": "a calculated one from the Materials Project"}, "ground_state": {"method": "r²SCAN", "program": "dft", "energy_above_hull_meV_per_atom": 0}, "notes_on_the_results": {"notes": ["By their coarse meshes of k-points, the list's energies can be several meV off.", "The pairs that Cl bridges at over 140° are Eu–Cl–Eu at 6.93 Å (180°).", "This is the lowest state found from ten collinear starts. The list's distances and energies, per Eu, are from rougher runs with fewer k-points, on the structure relaxed from parallel spins. With the full k-points, and relaxed only where that promised a gain, the best other state lies 1.7 meV per Eu higher. The list leaves out further states, from +3.7 up."]}}